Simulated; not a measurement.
{"formula": "CaRh2Ga2", "space_group": "P4/mbm", "property": "plasma frequency and Fermi velocity", "method": {"name": "r²SCAN", "program": "The DFT code and BoltzTraP2 26.3.1", "known_error": "In our tests on 28 metals, its plasma frequencies missed the measured ones by 13% in the median and were mostly too high, most of all in the magnets Fe and FeSn, at 1.7 and 2.6 times the measured."}, "notes": ["BoltzTraP2 interpolated the bands from 140 irreducible k-points. The sums over the Fermi surface are at 300 K, without spin–orbit coupling. The plasma frequency is Drude's, unscreened. All electrons are taken to have one mean free path λ, which isn't calculated. Correlations that make electrons heavier are left out."], "caution": "The crystal's structure or ground state is in some doubt; see the notes after the results.", "values": {"plasma_frequency_eV": 4.78, "rms_fermi_velocity_1e5_m_per_s": 6.6, "resistivity_times_mean_free_path_1e-16_ohm_m2": 15.0, "lowest_plasma_frequency_eV": 4.1, "highest_plasma_frequency_eV": 5.09, "resistivity_times_mean_free_path_along_best_axis_1e-16_ohm_m2": 13.6, "resistivity_times_mean_free_path_along_worst_axis_1e-16_ohm_m2": 18.9}, "structure": {"cell": {"a": 7.418, "c": 2.918}, "sites": [["Ca", "2a", 0, 0, 0], ["Rh", "4h", 0.1688, 0.6688, 0.5], ["Ga", "4g", 0.3738, 0.8738, 0]], "relaxed_in": "r²SCAN", "starting_structure": "a calculated one from the Open Quantum Materials Database"}, "ground_state": {"method": "r²SCAN", "program": "dft", "energy_above_hull_meV_per_atom": 88, "magnetic_order": "none"}, "notes_on_the_results": {"notes": ["The plasma frequency is 5.09 eV in the ab plane and 4.10 along c, with a root mean square of 4.78. On their own k-mesh, these sums have 0.32 states per eV and atom at the Fermi level.", "The resistivity times λ is 13.6 × 10⁻¹⁶ Ω m² in the ab plane and 18.9 along c, with a harmonic mean of 15.0.", "The remaining notes are on the crystal's structure and ground state.", "The crystal lies 88 meV per atom above another structure of this formula, one from OQMD in space group I4/mmm."]}, "run_times": {"this_property": ["r²SCAN single point with band energies (10 atoms, 288 k-points, bands at 60 k-points): 31 s on 4 vCPUs (Intel Xeon).", "r²SCAN single point with band energies, 2 runs (10 atoms, 288 k-points): 23 s (bands at 320 k-points) and 27 s (bands at 140 k-points) on 16 vCPUs (Intel Xeon).", "BoltzTraP2, band interpolation and Boltzmann transport, 2 runs (10 atoms): 4 s (5 bands, 60 irreducible k-points) and 4 s (6 bands, 140 irreducible k-points) on 4 vCPUs (AMD EPYC).", "Together these used 16 vCPU-minutes."]}}